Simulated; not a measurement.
{"property": "hyperfine couplings of a paramagnetic defect, as ESR and ENDOR would see them", "host": "bulk hexagonal BN", "formula": "BN", "defect": "an interstitial H next to an interstitial H", "symbol": "H_i–H_i", "charge": 1, "spin_S": "1/2", "method": "Every coupling is calculated by DFT, and not measured, in the plane-wave PAW program VASP 6.6.1 (a patched build), with the tensors as in Szász, Hornos, Marsman and Gali (Phys. Rev. B 88, 075202). Each is under its method's name: the screened hybrid HSE06; DD-PBE0, an unscreened hybrid with a share of 1/ε∞ = 0.262 of exact exchange (with ε∞ from r²SCAN in our DFT code); the meta-GGA r²SCAN; or the GGA PBEsol. With less exact exchange a trapped carrier tends to spread further. The cell has 168 sites, on the measured lattice (Wyckoff, Crystal Structures, volume 1, 1963), with the Γ point alone, a cutoff of 400 eV and the PAW files B, H and N. The starting structure and the spin came from an earlier search over sites, shapes and spins, in r²SCAN and HSE06 in our DFT code. HSE06 relaxed it at that spin, aiming at forces under 0.05 eV/Å. Each method was then made self-consistent at that one structure and spin, from HSE06's orbitals. The contact term includes VASP's perturbative term for the core's polarisation at B and N, which VASP finds with a GGA's potential in every method. The calculation is scalar-relativistic, with no spin–orbit coupling, and so has no g shift and no orbital term. It has no vibrations either. Nuclear spins, moments and abundances are from EasySpin's table, after Stone (IAEA INDC(NDS)-0658 and 0650).", "lab_check": "For nuclei other than transition-metal guests' own, the method passed its check against 73 measured couplings of 45 centres: HSE06's median error in a coupling's size was 7%, with 65 within 30%. DD-PBE0's was 7%, r²SCAN's 10% and PBEsol's 19%. HSE06's median error in 16 measured quadrupole couplings' sizes was 8%, and 58 of 71 centres had the point group of their source's model. Signs weren't checked, and many of the measured values were read from abstracts or from others' tables. Another 8 measured centres have no finished calculation.", "known_error": "In tests in HSE06 on a few centres, the largest coupling of the atom with the most spin changed by up to 7% in a cell twice as large (5 centres, in SiC, AlN, Si₃N₄ and HfO₂), by up to 3% with a higher cutoff and finer grids (9 centres), and by under 1% when relaxed further (10). In the first two of those tests, weaker couplings changed by up to 11% and 6%. All of those were at the Γ point. For five more centres in smaller cells of InGaZnO₄, In₂O₃ and ZnO, three of them at a mean-value point, the higher cutoff and finer grids changed none by over 4%. In narrower gaps the spin reaches further, and the errors are larger: for Se⁺ in Si, in PBEsol, 512 sites on a mesh changed the nearest Si's coupling by about 20%, and a weaker one by over a factor of two. Each PAW file was tested on a few small radicals or free ions, against all-electron X2C in PySCF in the same functional, with the coupling's operator by our own code. Each isotope below has VASP's error in a for the worst test with s-like spin, and for the worst with pure p or d spin, whose a comes from polarisation alone, where there was such a test. Those errors are percentages of the all-electron HSE06 value, and a positive one lies on the side away from zero. With p or d spin, much of r²SCAN's and PBEsol's difference from HSE06 in a is this error in the core's treatment, so b and the atoms' spins compare the functionals more fairly. The field gradients weren't tested in that way. Quadrupole couplings of B, Zn, Ga, Ge and In may be somewhat off. Searching 61 defects again, with three times the random moves, found a lower state at 7 of their 183 stable charges (4%).", "definitions": "Couplings are for H = S·A·I, with the state's whole spin S, and include the sign of the isotope's magnetic moment. The isotropic part a is the contact term. The axial part b is half of the dipolar principal value of largest size, so an axial tensor has a + 2b along its axis and a − b across it. At g = 2, 28.0 MHz splits a line by 1 mT. Vzz is the electric field gradient's principal value of largest size, and η is |Vxx − Vyy|/|Vzz|. In the methods other than HSE06, b and Vzz are from the principal values whose axes lie nearest to HSE06's. An atom's spin is the net spin, in electrons, of all the space that is nearer to it than to any other atom, so a vacancy's is shared among its neighbours. The parts by angular momentum are those within its PAW sphere, which misses much of a diffuse orbital and can take in some of a neighbour's. Places are in Å from the defect's middle. They and the axes are in the Cartesian frame of the primitive cell below. A small v is a vacancy.", "notes": ["In the search this charge was never the lowest, at any Fermi level in the gap, so it would be seen only out of equilibrium, as after light or irradiation."], "structure_in_HSE06": {"in_words": "One H lies between the sites, with 1 N at 1.03 Å. One H lies between the sites, with 1 B at 1.34 Å. Those two atoms are 3.10 Å apart.", "atoms_as_element_x_y_z_spin": ["H -0.52 -0.29 -1.43 0.01", "H 0.52 0.29 1.43 0.34", "N -0.65 -0.37 -0.41 0.03", "B 0.63 0.37 0.09 0.05", "N 0.59 0.32 3.29 0.15", "B -1.95 0.38 -0.18 0.00", "B -0.65 -1.88 -0.18 0.00"]}, "spin_on_all_atoms_by_element": {"HSE06": {"B": 0.09, "H": 0.35, "N": 0.55}, "DD-PBE0": {"B": 0.09, "H": 0.36, "N": 0.55}, "r²SCAN": {"B": 0.09, "H": 0.33, "N": 0.57}, "PBEsol": {"B": 0.14, "H": 0.31, "N": 0.55}}, "isotopes": {"¹H": {"I": "1/2", "γ/2π_MHz/T": 42.577, "natural_abundance_percent": 99.9885, "tests_on_radicals": {"with s-like spin": {"all_electron_a_in_HSE06_MHz": 1440, "VASP's_error_percent": {"HSE06": 0, "r²SCAN": 1, "PBEsol": 0}}}}, "¹⁴N": {"I": "1", "γ/2π_MHz/T": 3.078, "Q_barn": 0.02044, "natural_abundance_percent": 99.632, "tests_on_radicals": {"with s-like spin": {"all_electron_a_in_HSE06_MHz": 127, "VASP's_error_percent": {"HSE06": 2, "r²SCAN": 13, "PBEsol": 5}}, "with pure p spin": {"all_electron_a_in_HSE06_MHz": 26.2, "VASP's_error_percent": {"HSE06": 6, "r²SCAN": 67, "PBEsol": 22}}, "VASP's_error_in_b_in_HSE06_percent": 3}}, "¹¹B": {"I": "3/2", "γ/2π_MHz/T": 13.663, "Q_barn": 0.04059, "natural_abundance_percent": 80.1, "tests_on_radicals": {"with s-like spin": {"all_electron_a_in_HSE06_MHz": 375, "VASP's_error_percent": {"HSE06": 1, "r²SCAN": 2, "PBEsol": 4}}, "with pure p spin": {"all_electron_a_in_HSE06_MHz": -22.0, "VASP's_error_percent": {"HSE06": 99, "r²SCAN": -81, "PBEsol": 5}}, "VASP's_error_in_b_in_HSE06_percent": 2}}}, "about_the_shells": "No symmetry was imposed on the runs. The approximate point group has those of the crystal's operations that keep the nearby atoms within 0.07 Å (0.2 Å in a flexible network, if its bonds match), and the main spins and their couplings within 15%, in HSE06 or on a mesh if one was run. Spins and tensors are averaged over it, since the supercell and its k-point often have less symmetry than the defect. Where they split like nuclei by more than that, the group found is too low. A shell is the nuclei of one element that lie about as far from the defect's middle and whose principal values match within about 5% of the largest, by symmetry or by chance. Its values are their mean, and its place, neighbours and axis are those of one of them. Only the defect's own atoms, those with the most spin and the most strongly coupled are given, and none that lies nearly as close to the defect's image in the next cell. The values are for one frozen structure, whose spin can be gathered on fewer atoms than ESR finds. A real centre that hops or tunnels between like distortions shows their average, and one on another of the host's sites may differ.", "approximate_point_group": "Cs", "shells": [{"nucleus": "¹H", "count": 1, "role": "the defect's own and the one with the most spin in HSE06", "place_Å": "0.52 0.29 1.43", "neighbours": "1 B at 1.34 Å", "spin_on_each_atom": {"HSE06": 0.343, "DD-PBE0": 0.346, "r²SCAN": 0.322, "PBEsol": 0.3}, "spin_in_its_sphere_in_HSE06": {"s": 0.195, "p": 0.005}, "isotropic_a_MHz": {"HSE06": 739, "DD-PBE0": 747, "r²SCAN": 719, "PBEsol": 612}, "axial_b_MHz": {"HSE06": 11.6, "DD-PBE0": 11.7, "r²SCAN": 11.1, "PBEsol": 10.3}, "principal_values_in_HSE06_MHz": [762, 729, 726], "axis_of_b_in_HSE06": "0.07 0.04 1.00"}, {"nucleus": "¹H", "count": 1, "role": "the defect's own", "place_Å": "-0.52 -0.29 -1.43", "from_the_nearest_atom_with_the_most_spin_Å": 3.1, "neighbours": "1 N at 1.03 Å", "spin_on_each_atom": {"HSE06": 0.012, "DD-PBE0": 0.012, "r²SCAN": 0.012, "PBEsol": 0.013}, "spin_in_its_sphere_in_HSE06": {"s": 0.005}, "isotropic_a_MHz": {"HSE06": 21.8, "DD-PBE0": 21.9, "r²SCAN": 22.6, "PBEsol": 21.4}, "axial_b_MHz": {"HSE06": 1.89, "DD-PBE0": 1.9, "r²SCAN": 1.81, "PBEsol": 1.82}, "principal_values_in_HSE06_MHz": [25.6, 21.3, 18.5], "axis_of_b_in_HSE06": "0.35 0.20 0.92"}, {"nucleus": "¹⁴N", "count": 1, "place_Å": "0.59 0.32 3.29", "from_the_nearest_atom_with_the_most_spin_Å": 1.86, "neighbours": "3 B at 1.46 Å", "spin_on_each_atom": {"HSE06": 0.148, "DD-PBE0": 0.148, "r²SCAN": 0.156, "PBEsol": 0.133}, "spin_in_its_sphere_in_HSE06": {"s": 0.008, "p": 0.104}, "isotropic_a_MHz": {"HSE06": 17.9, "DD-PBE0": 18.1, "r²SCAN": 22.0, "PBEsol": 14.2}, "core's_part_of_a_in_HSE06_MHz": -7.87, "axial_b_MHz": {"HSE06": 8.25, "DD-PBE0": 8.27, "r²SCAN": 8.74, "PBEsol": 7.21}, "principal_values_in_HSE06_MHz": [34.4, 9.66, 9.64], "axis_of_b_in_HSE06": "0.04 0.02 1.00", "quadrupole_coupling_eQVzz/h_MHz": {"HSE06": 0.79, "DD-PBE0": 0.77, "r²SCAN": 0.89, "PBEsol": 0.94}, "η_in_HSE06": 0.04}, {"nucleus": "¹⁴N", "count": 2, "place_Å": "0.61 1.82 -0.10", "from_the_nearest_atom_with_the_most_spin_Å": 2.16, "neighbours": "3 B at 1.44 to 1.46 Å", "spin_on_each_atom": {"HSE06": 0.147, "DD-PBE0": 0.147, "r²SCAN": 0.146, "PBEsol": 0.138}, "spin_in_its_sphere_in_HSE06": {"s": 0.006, "p": 0.103}, "isotropic_a_MHz": {"HSE06": 11.4, "DD-PBE0": 11.4, "r²SCAN": 14.6, "PBEsol": 7.78}, "core's_part_of_a_in_HSE06_MHz": -7.94, "axial_b_MHz": {"HSE06": 8.12, "DD-PBE0": 8.13, "r²SCAN": 8.13, "PBEsol": 7.35}, "principal_values_in_HSE06_MHz": [27.6, 3.48, 2.98], "axis_of_b_in_HSE06": "-0.05 -0.25 0.97", "quadrupole_coupling_eQVzz/h_MHz": {"HSE06": 0.78, "DD-PBE0": 0.78, "r²SCAN": 0.8, "PBEsol": 0.84}, "η_in_HSE06": 0.56}, {"nucleus": "¹¹B", "count": 1, "place_Å": "0.63 0.37 0.09", "from_the_nearest_atom_with_the_most_spin_Å": 1.34, "neighbours": "1 H at 1.34 Å and 3 N at 1.46 to 1.56 Å", "spin_on_each_atom": {"HSE06": 0.048, "DD-PBE0": 0.048, "r²SCAN": 0.043, "PBEsol": 0.052}, "spin_in_its_sphere_in_HSE06": {"s": 0.001, "p": 0.06}, "isotropic_a_MHz": {"HSE06": -10.9, "DD-PBE0": -11.1, "r²SCAN": -6.6, "PBEsol": -1.86}, "core's_part_of_a_in_HSE06_MHz": -9.97, "axial_b_MHz": {"HSE06": 11.8, "DD-PBE0": 11.9, "r²SCAN": 11.1, "PBEsol": 10.5}, "principal_values_in_HSE06_MHz": [-23.4, -22.0, 12.6], "axis_of_b_in_HSE06": "-0.20 -0.11 0.97", "quadrupole_coupling_eQVzz/h_MHz": {"HSE06": -1.49, "DD-PBE0": -1.51, "r²SCAN": -1.47, "PBEsol": -1.29}, "η_in_HSE06": 0.62}, {"nucleus": "¹⁴N", "count": 1, "place_Å": "-0.65 -0.37 -0.41", "from_the_nearest_atom_with_the_most_spin_Å": 2.28, "neighbours": "1 H at 1.03 Å and 3 B at 1.52 to 1.56 Å", "spin_on_each_atom": {"HSE06": 0.025, "DD-PBE0": 0.025, "r²SCAN": 0.025, "PBEsol": 0.024}, "spin_in_its_sphere_in_HSE06": {"s": 0.006, "p": 0.017}, "isotropic_a_MHz": {"HSE06": 17.4, "DD-PBE0": 17.5, "r²SCAN": 18.5, "PBEsol": 16.6}, "core's_part_of_a_in_HSE06_MHz": -0.95, "axial_b_MHz": {"HSE06": 1.56, "DD-PBE0": 1.58, "r²SCAN": 1.52, "PBEsol": 1.39}, "principal_values_in_HSE06_MHz": [20.5, 15.9, 15.8], "axis_of_b_in_HSE06": "0.64 0.37 0.67", "quadrupole_coupling_eQVzz/h_MHz": {"HSE06": 1.65, "DD-PBE0": 1.65, "r²SCAN": 1.8, "PBEsol": 1.54}, "η_in_HSE06": 0.22}, {"nucleus": "¹¹B", "count": 2, "place_Å": "1.87 2.53 -0.10", "from_the_nearest_atom_with_the_most_spin_Å": 3.03, "neighbours": "3 N at 1.44 to 1.45 Å", "spin_on_each_atom": {"HSE06": 0.002, "DD-PBE0": 0.002, "r²SCAN": 0.002, "PBEsol": 0.006}, "spin_in_its_sphere_in_HSE06": {"s": -0.001, "p": -0.003}, "isotropic_a_MHz": {"HSE06": -5.42, "DD-PBE0": -5.44, "r²SCAN": -6.17, "PBEsol": -4.26}, "core's_part_of_a_in_HSE06_MHz": 0.43, "axial_b_MHz": {"HSE06": 0.97, "DD-PBE0": 0.97, "r²SCAN": 0.93, "PBEsol": 0.82}, "principal_values_in_HSE06_MHz": [-6.8, -5.98, -3.49], "axis_of_b_in_HSE06": "0.83 0.55 0.09", "quadrupole_coupling_eQVzz/h_MHz": {"HSE06": 3.66, "DD-PBE0": 3.68, "r²SCAN": 3.69, "PBEsol": 3.39}, "η_in_HSE06": 0.09}, {"nucleus": "¹¹B", "count": 2, "place_Å": "1.87 -1.82 -0.12", "from_the_nearest_atom_with_the_most_spin_Å": 2.95, "neighbours": "3 N at 1.43 to 1.46 Å", "spin_on_each_atom": {"HSE06": 0.009, "DD-PBE0": 0.009, "r²SCAN": 0.008, "PBEsol": 0.013}, "spin_in_its_sphere_in_HSE06": {"s": -0.001, "p": 0.003}, "isotropic_a_MHz": {"HSE06": -4.19, "DD-PBE0": -4.18, "r²SCAN": -4.52, "PBEsol": -3.08}, "core's_part_of_a_in_HSE06_MHz": -0.51, "axial_b_MHz": {"HSE06": -0.9, "DD-PBE0": -0.9, "r²SCAN": -0.87, "PBEsol": -0.98}, "principal_values_in_HSE06_MHz": [-5.98, -3.82, -2.76], "axis_of_b_in_HSE06": "0.98 0.12 0.18", "quadrupole_coupling_eQVzz/h_MHz": {"HSE06": 3.69, "DD-PBE0": 3.71, "r²SCAN": 3.71, "PBEsol": 3.41}, "η_in_HSE06": 0.11}], "agreement_between_methods": {"about": "Each is against HSE06. The overlap is 1 − Σ|s − s′|/Σ(|s| + |s′|) over all atoms, and is 1 where their spins are the same. The counts and the mean are over the shells above that have a principal value of 5 MHz or more in HSE06, and the mean is of the changes' sizes, in the principal value whose axis lies nearest to that of HSE06's largest. DD-PBE0 has nearly HSE06's share of exact exchange in this host, so their agreement is little test.", "DD-PBE0": {"overlap_of_the_atoms'_spins": 1.0, "shells_with_the_same_sign_of_a": "8 of 8", "same_strongest_shell": true, "mean_change_in_the_largest_principal_value_percent": 1}, "r²SCAN": {"overlap_of_the_atoms'_spins": 0.97, "shells_with_the_same_sign_of_a": "8 of 8", "same_strongest_shell": true, "mean_change_in_the_largest_principal_value_percent": 9}, "PBEsol": {"overlap_of_the_atoms'_spins": 0.92, "shells_with_the_same_sign_of_a": "8 of 8", "same_strongest_shell": true, "mean_change_in_the_largest_principal_value_percent": 17}}, "host_crystal": {"space_group": "P6_3/mmc", "primitive_cell_Å": ["2.5040 0.0000 0.0000", "-1.2520 2.1685 0.0000", "0.0000 0.0000 6.6610"], "supercell_matrix": [[-2, 3, -1], [-2, 3, 1], [5, 3, -1]], "nearest_image_Å": 12.8}, "run_times": ["a rough start in PBEsol or PBEsol+U, an HSE06 relaxation, and the couplings in HSE06 and then in the three other methods, in VASP (170 atoms): 2,420 s on 16 vCPUs (AMD EPYC)."]}